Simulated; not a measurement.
{"reaction": "WF3Cl3 → WF2Cl3 + F", "what": "Loss of F from trichlorotrifluorotungsten as a radical, in the gas", "about": "Each species is calculated as one uncharged molecule in vacuum, in its lowest form found, whatever its form in a real solid, liquid or vapour. Molecules are chosen to fill series, and some have never been made.", "series": ["Loss of X from WCl3X3 as a radical, in the gas", "Loss of F from WFₙCl₆₋ₙ as a radical, in the gas"], "method": {"program": "The DFT code, in Gaussian basis sets, with all electrons and scalar relativity (X2C).", "structures": "Shapes, conformers and spins were searched with the learned potential OrbMol-v2. The lowest few of each spin were then relaxed in PBE0-D3(BJ), which also gave the harmonic vibrations. That used x2c-TZVPPall on C and H, and the energies' basis on other atoms.", "energies": "Single points on those structures, each with a search for lower electronic states, in x2c-TZVPPall (quadruple zeta from K on) with added diffuse functions, and with no counterpoise correction. Open shells are unrestricted, and so is a singlet where that lowers it. Each species has the spin that is lowest in ωB97M-V, which is the main method. ωB97M(2) is a double hybrid. Its second-order term can fail badly for a partly filled d shell, above all in the first row.", "CCSD(T)": "On restricted Hartree–Fock orbitals, in x2c-TZVPPall, plus MP2's change on going to x2c-QZVPPall with added diffuse functions. Hf to Hg instead have cc-pwCVTZ-PP and cc-pwCVQZ-PP, with core potentials. The valence is correlated, with any shells just under it, and the rest is frozen. It isn't extrapolated to a complete basis.", "thermal_terms": "An ideal gas at 1 bar, of rigid rotors with PBE0-D3(BJ)'s unscaled harmonic vibrations. The entropy of modes under about 100 cm⁻¹ is damped by Grimme's formula. Only one conformer counts, so entropies and free energies of floppy molecules are rough. All the methods share these terms, and the spin–orbit shift.", "charges_and_bond_orders": "Intrinsic charges and spin populations come from the DFT code's own form of intrinsic atomic orbitals, and bond orders are Wiberg–Mayer indices in similar orbitals.", "spin_orbit_coupling": "Its shift is that of self-consistent two-component PBE0, in a triple-zeta basis with spin–orbit core potentials on heavy atoms. A light degenerate radical has its first-order lowering instead, and a free F, Cl or Br atom has its hydride's shift plus that lowering (an atom's from the DFT code's built-in PBE atom)."}, "check_against_measurements": "On 30 measured transition metals' bond enthalpies (nearly all to F, Cl or methyl, and none of them to Zr or Hf), ωB97M-V is off by a mean of 18 kJ/mol (4.8%), and passes the marks that were set beforehand. Its changes between like molecules are 23% off, and 47 of the 49 clear ones have the right sign. The other methods' mean errors are PBE0-D3(BJ) 3.7%, r²SCAN-D4 6.2%, ωB97M(2) 5.3%, CCSD(T) 3.8% on 25. CCSD(T)'s leaves out 1 case with a free Cu atom or opposed spins, withheld by a rule made after this check showed that such values can be far off.", "check_of_the_search": "Of 139 random reactions that were searched again, with 2.5 times the effort and other random starts, 0 of 263 species and 2 of 32 saddles came out over 4 kJ/mol lower. The largest fall in a barrier was 41 kJ/mol (13%). The reaction enthalpies moved by a mean of 0.1 kJ/mol (0.04%). That leaves out 1 whose repeat hadn't ended.", "products_less_reactants": {"enthalpy_at_298_K_kJ_per_mol": {"ωB97M-V": 379.1, "PBE0-D3(BJ)": 388.3, "r²SCAN-D4": 430.5, "ωB97M(2)": 394.7, "CCSD(T)": 392.4}, "agreement": "The 5 values agree on its sign. They span 51 kJ/mol, or 14% of ωB97M-V's.", "its_parts_kJ_per_mol": {"ωB97M-V electronic energy": 388.3, "spin–orbit shift": -6.1, "PBE0-D3(BJ) zero-point energy": -6.8, "heating to 298 K": 3.6}, "PBE0-D3(BJ)_entropy_at_298_K_J_per_mol_K": 147, "ωB97M-V_Gibbs_energy_at_1_bar_kJ_per_mol": {"298 K": 335, "500 K": 305, "700 K": 276}, "D3(BJ)_dispersion's_part_of_PBE0's_value_kJ_per_mol": 3.8}, "the_broken_bond_in_PBE0-D3(BJ)": {"ligand": "F", "distances_Å": {"W–F": 1.846}, "bond_order": 0.77, "relaxed_force_constant_N_per_m": 453, "ligand's_intrinsic_charge_e": -0.41, "ligand's_Bader_charge_e": -0.59, "electronic_energy_to_part_the_unrelaxed_fragments_kJ_per_mol": 464, "their_relaxation_afterwards_kJ_per_mol": {"the rest": -66, "the ligand": 0}}, "ceilings_on_the_rate": {"method": "A rough ceiling, as no path was searched: the equilibrium constant, times the rate at which the two products would rejoin if every collision of hard spheres 5 Å across did so, and at most kT/h. A barrier to rejoining, a change of spin or the need to line up makes the real rate lower, perhaps by powers of ten. It's the forward rate alone, in the high-pressure limit, so a small molecule at a reactor's pressure can be far slower, and a surface far faster. The rates aren't checked against measurements, and an error of 10 kJ/mol changes one 8-fold at 300 °C. The methods share their entropies, whose error can be tenfold too, and isn't in the spread.", "200 °C": {"log10_of_the_rate_per_s": {"ωB97M-V": -24.2, "PBE0-D3(BJ)": -25.2, "r²SCAN-D4": -29.9, "ωB97M(2)": -25.9, "CCSD(T)": -25.7}, "spread_across_methods_in_powers_of_ten": 5.7, "in_ωB97M-V": {"set_by": "the products' parting", "ΔH_kJ_per_mol": 379, "log10_of_the_prefactor_of_exp(−ΔH/RT)_per_s": 17.7}}, "300 °C": {"log10_of_the_rate_per_s": {"ωB97M-V": -16.9, "PBE0-D3(BJ)": -17.8, "r²SCAN-D4": -21.6, "ωB97M(2)": -18.4, "CCSD(T)": -18.2}, "spread_across_methods_in_powers_of_ten": 4.7, "in_ωB97M-V": {"set_by": "the products' parting", "ΔH_kJ_per_mol": 379, "log10_of_the_prefactor_of_exp(−ΔH/RT)_per_s": 17.6}}, "400 °C": {"log10_of_the_rate_per_s": {"ωB97M-V": -11.8, "PBE0-D3(BJ)": -12.5, "r²SCAN-D4": -15.8, "ωB97M(2)": -13.0, "CCSD(T)": -12.9}, "spread_across_methods_in_powers_of_ten": 4.0, "in_ωB97M-V": {"set_by": "the products' parting", "ΔH_kJ_per_mol": 379, "log10_of_the_prefactor_of_exp(−ΔH/RT)_per_s": 17.6}}}, "species": [{"species": "WF3Cl3", "name": "trichlorotrifluorotungsten", "formula": "Cl3F3W", "spin": "singlet", "starts_relaxed": {"by the learned potential": 16, "by DFT, until clearly higher": 4}, "in_PBE0-D3(BJ)": {"bonds_to_the_centre": [{"ligand": "F", "count": 3, "distances_Å": {"W–F": 1.838}, "bond_order": 0.82, "relaxed_force_constant_N_per_m": 479, "ligand's_intrinsic_charge_e": -0.41}, {"ligand": "Cl", "count": 2, "distances_Å": {"W–Cl": 2.273}, "bond_order": 0.94, "relaxed_force_constant_N_per_m": 255, "ligand's_intrinsic_charge_e": -0.23}, {"ligand": "Cl", "count": 1, "distances_Å": {"W–Cl": 2.263}, "bond_order": 1.0, "relaxed_force_constant_N_per_m": 269, "ligand's_intrinsic_charge_e": -0.23}], "angles_degrees": {"Cl–W–Cl": [92, 177], "Cl–W–F": [88, 90, 91, 180], "F–W–F": [89, 178]}, "centre's_charge_e": {"intrinsic": 1.92, "Bader": 3.1}, "dipole_moment_D": 0.82, "highest_filled_level_eV": -9.6, "orbital_gap_eV": 4.43, "zero_point_energy_kJ_per_mol": 29.6, "entropy_at_298_K_J_per_mol_K": 405, "strongest_harmonic_infrared_bands_[cm⁻¹,km/mol]": [[393, 195], [405, 53], [660, 93], [694, 219], [709, 61]], "atoms_Å": "W 0.000 0.000 0.000; F -0.519 -0.152 1.756; F 0.532 0.078 -1.757; F 0.299 -1.821 -0.029; Cl 2.156 0.278 0.664; Cl -2.135 -0.404 -0.664; Cl -0.366 2.233 0.037"}}, {"species": "WF2Cl3", "name": "trichlorodifluorotungsten", "formula": "Cl3F2W", "spin": "doublet", "⟨S²⟩_in_ωB97M-V": 0.754, "starts_relaxed": {"by the learned potential": 16, "by DFT, until clearly higher": 7}, "in_PBE0-D3(BJ)": {"bonds_to_the_centre": [{"ligand": "F", "count": 2, "distances_Å": {"W–F": 1.816}, "bond_order": 0.88, "relaxed_force_constant_N_per_m": 502, "ligand's_intrinsic_charge_e": -0.39}, {"ligand": "Cl", "count": 1, "distances_Å": {"W–Cl": 2.223}, "bond_order": 1.1, "relaxed_force_constant_N_per_m": 309, "ligand's_intrinsic_charge_e": -0.21}, {"ligand": "Cl", "count": 2, "distances_Å": {"W–Cl": 2.296}, "bond_order": 0.86, "relaxed_force_constant_N_per_m": 244, "ligand's_intrinsic_charge_e": -0.34}], "angles_degrees": {"Cl–W–Cl": [93, 175], "Cl–W–F": [89, 113], "F–W–F": [135]}, "centre's_charge_e": {"intrinsic": 1.68, "Bader": 2.64}, "centre's_intrinsic_spin_population": 0.81, "dipole_moment_D": 0.2, "highest_filled_level_eV": -7.21, "orbital_gap_eV": 2.9, "zero_point_energy_kJ_per_mol": 22.7, "entropy_at_298_K_J_per_mol_K": 393, "strongest_harmonic_infrared_bands_[cm⁻¹,km/mol]": [[260, 30], [381, 176], [433, 36], [710, 170], [722, 42]], "atoms_Å": "W 0.000 0.000 0.000; F 0.186 -1.003 -1.502; F -1.397 0.799 0.840; Cl 1.930 0.325 1.055; Cl -0.441 -1.920 1.180; Cl 0.259 1.890 -1.278"}}, {"species": "F", "name": "fluorine atom", "formula": "F", "smiles": "[F]", "spin": "doublet", "⟨S²⟩_in_ωB97M-V": 0.752}], "run_times": ["search over shapes, conformers and spins, with the learned potential OrbMol-v2, 2 runs (6 to 7 atoms): 19 to 20 s each on 4 vCPUs (AMD EPYC, Intel Xeon).", "PBE0-D3(BJ) relaxations and vibrations, in the DFT code (7 atoms): 498 s on 8 vCPUs (AMD EPYC).", "single points in four functionals, with PBE0's charges and bond orders, in the DFT code (7 atoms): 70 s on 8 vCPUs (AMD EPYC).", "PBE0-D3(BJ) relaxations and vibrations, in the DFT code, 2 runs (1 to 6 atoms): 4 to 2,730 s each on 4 vCPUs (AMD EPYC).", "single points in four functionals, with PBE0's charges and bond orders, in the DFT code, 2 runs (1 to 6 atoms): 3 to 236 s each on 4 vCPUs (AMD EPYC).", "PBE0 single points without and with spin–orbit coupling, in the DFT code, 3 runs (2 to 7 atoms): 3 to 86 s each on 4 vCPUs (AMD EPYC).", "CCSD(T) in a triple-zeta basis, and MP2 in a quadruple-zeta one, in the DFT code, 2 runs (6 to 7 atoms): 112 to 600 s each on 16 vCPUs (AMD EPYC).", "CCSD(T) in a triple-zeta basis, and MP2 in a quadruple-zeta one, in the DFT code (1 atoms): 4 s on 4 vCPUs (AMD EPYC).", "PBE0-D3(BJ) single points of the two unrelaxed fragments, in the DFT code (6 atoms): 26 s on 4 vCPUs (AMD EPYC)."]}